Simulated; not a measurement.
{"material": "amorphous B₂Ti₂O₇ on AlGaAs₂", "family": "amorphous insulators on silicon, germanium and other cubic channels", "design": {"channel": "AlGaAs2", "host": "B", "guest": "Ti", "share": 0.5, "nitrogen": 0}, "what": "one periodic stack of amorphous B₂Ti₂O₇ and AlGaAs₂(001), with two interfaces", "formula": "Al24Ga24Ti26As40B26O103", "method": "A stack is periodic, with two abrupt interfaces on AlGaAs₂(001), and has no native oxide, interlayer, hydrogen or fixed charge. Both of the channel's faces end in Al and Ga. The insulator has just enough extra anions to take the electrons of the faces' cut bonds. The channel is an unstrained, ordered cell of eight atoms, and not a random alloy. The insulator was melted and quenched between the faces by the learned potential PET-MAD, with every mass set to 25 u, under restraints that keep the channel whole, its back bonds free of anions, the anions apart and the film unpolarised. Then r²SCAN relaxed it for up to about eight steps at one k-point, with the channel's inner planes held, and lined up the two sides by the potentials at their atoms. The insulator's edges are medians over 6 cells of the glass alone, which PET-MAD quenched and r²SCAN relaxed. They are from PBE0 with 1/ε∞ of exact exchange, in one snapshot of PET-MAD's zero-point and 300 K vibrations. The channel's edges are HSE06's at r²SCAN's lattice, with the valence edge raised as spin–orbit coupling raises r²SCAN's. The code is our DFT code, but for the channel's lattice and spin–orbit shift and the glass's ε∞, which are VASP's.", "check_against_measurements": {"summary": "This method failed its check, against internal photoemission from one group on 12 channels and photoemission from seven groups on silicon. Between channels, a change in the insulator's conduction edge over the channel's valence edge was 0.68 eV off (root mean square), where 0.5 was allowed and predicting no change gives 0.70. A change of insulator was 0.69 eV off for electrons, against 0.64, and 0.87 for holes, against 0.92. Without silica, both were about twice as far off as predicting no change. Against internal photoemission, the conduction edges of insulators other than silica lay 0.5 eV too low on silicon, on average, and 0.5 eV too high on germanium. Barriers for holes were 0.7 eV too high on average, and Al₂O₃'s and HfO₂'s on silicon 0.9 to 2.3 eV too high. Nine of the alloy channels weren't compared, SiGe among them. The channel's gap, which the barrier for electrons subtracts, is unchecked, as are the density, the permittivity and the bonds.", "properties": {}}, "caveats": ["The potential feels no long-range field, and it sets where the ions near the interface end up, and so the interface's dipole. Melting eight pairs again in r²SCAN moved their mean barriers by up to 0.7 eV, and the standard errors leave that out.", "A stack has a gap if r²SCAN gives it over 0.3 eV at its one k-point. The others are averaged in, and the mean is unsound if they are the majority.", "By our own rule, a cell is partly crystallised if its cations' strongest Bragg peak is over half a perfect crystal's. Glassy ones have 0.15 to 0.4 of it, and some lie between.", "The hybrid's gaps of these glasses can miss those of real films by about 2 eV either way. Silica's is 9.9 eV against a measured 8.9 (Afanas'ev and Stesmans, 2000)."], "this_stack": {"electron_barrier_ev": 1.147, "hole_barrier_ev": 3.289, "r2scan_gap_at_one_k_point_ev": 1.28}, "mean_of_all_stacks": {"electron_barrier_ev": 0.359, "hole_barrier_ev": 4.077, "percent_with_a_gap": 90.0}, "partly_crystallised": false, "strongest_bragg_peak_of_the_cations": 0.157, "mean_atom_of_the_channel_faces": {"bonds_to_insulator_anions": 2.0, "bonds_to_insulator_cations": 0.125, "bonds_along_the_face": 0.0, "share_with_under_four_bonds": 0.0}, "largest_force_left_ev_angstrom": 0.083, "quench_ps": 14.4, "structure_from_learned_potential": {"lattice_angstrom": [[11.347, 0.0, 0.0], [0.0, 11.347, 0.0], [0.0, 0.0, 32.576]], "sites_fractional": [["Al", 0.985, 0.9902, 0.4329], ["Ga", 0.274, 0.2731, 0.4241], ["Al", 0.0145, 0.5204, 0.4394], ["Ga", 0.2366, 0.7144, 0.4332], ["Al", 0.533, 0.0158, 0.4329], ["Ga", 0.7456, 0.2145, 0.437], ["Al", 0.4945, 0.4677, 0.4344], ["Ga", 0.7683, 0.7765, 0.426], ["As", 0.1216, 0.3845, 0.3915], ["As", 0.3829, 0.1211, 0.39], ["As", 0.1304, 0.8706, 0.3942], ["As", 0.3787, 0.6096, 0.3915], ["As", 0.6381, 0.3656, 0.3933], ["As", 0.8782, 0.1203, 0.3878], ["As", 0.6255, 0.878, 0.3859], ["As", 0.8815, 0.625, 0.3919], ["Al", 0.0012, 0.2506, 0.3481], ["Ga", 0.2498, 0.9982, 0.349], ["Al", 0.0038, 0.7527, 0.3484], ["Ga", 0.2493, 0.5004, 0.3463], ["Al", 0.5054, 0.2521, 0.3482], ["Ga", 0.7526, 0.0019, 0.3453], ["Al", 0.4969, 0.7452, 0.3482], ["Ga", 0.7506, 0.4995, 0.3494], ["As", 0.1246, 0.125, 0.3048], ["As", 0.3754, 0.375, 0.3048], ["As", 0.1246, 0.625, 0.3048], ["As", 0.3754, 0.875, 0.3048], ["As", 0.6246, 0.125, 0.3048], ["As", 0.8754, 0.375, 0.3048], ["As", 0.6246, 0.625, 0.3048], ["As", 0.8754, 0.875, 0.3048], ["Al", 0.0, 0.0, 0.2613], ["Ga", 0.25, 0.25, 0.2613], ["Al", 0.0, 0.5, 0.2613], ["Ga", 0.25, 0.75, 0.2613], ["Al", 0.5, 0.0, 0.2613], ["Ga", 0.75, 0.25, 0.2613], ["Al", 0.5, 0.5, 0.2613], ["Ga", 0.75, 0.75, 0.2613], ["As", 0.1246, 0.375, 0.2177], ["As", 0.3754, 0.125, 0.2177], ["As", 0.1246, 0.875, 0.2177], ["As", 0.3754, 0.625, 0.2177], ["As", 0.6246, 0.375, 0.2177], ["As", 0.8754, 0.125, 0.2177], ["As", 0.6246, 0.875, 0.2177], ["As", 0.8754, 0.625, 0.2177], ["Al", 0.0, 0.25, 0.1742], ["Ga", 0.25, 0.0, 0.1742], ["Al", 0.0, 0.75, 0.1742], ["Ga", 0.25, 0.5, 0.1742], ["Al", 0.5, 0.25, 0.1742], ["Ga", 0.75, 0.0, 0.1742], ["Al", 0.5, 0.75, 0.1742], ["Ga", 0.75, 0.5, 0.1742], ["As", 0.1246, 0.125, 0.1306], ["As", 0.3754, 0.375, 0.1306], ["As", 0.1246, 0.625, 0.1306], ["As", 0.3754, 0.875, 0.1306], ["As", 0.6246, 0.125, 0.1306], ["As", 0.8754, 0.375, 0.1306], ["As", 0.6246, 0.625, 0.1306], ["As", 0.8754, 0.875, 0.1306], ["Al", 0.0027, 0.9985, 0.0854], ["Ga", 0.2427, 0.2574, 0.0861], ["Al", 0.0043, 0.4964, 0.0857], ["Ga", 0.2555, 0.7492, 0.0864], ["Al", 0.5006, 0.9977, 0.0865], ["Ga", 0.7513, 0.2497, 0.0891], ["Al", 0.4967, 0.5011, 0.088], ["Ga", 0.7544, 0.7513, 0.0862], ["As", 0.1094, 0.3655, 0.0374], ["As", 0.3839, 0.1415, 0.0484], ["As", 0.1351, 0.8744, 0.0417], ["As", 0.3836, 0.6249, 0.0419], ["As", 0.6313, 0.3828, 0.047], ["As", 0.8736, 0.1309, 0.0445], ["As", 0.6239, 0.865, 0.0415], ["As", 0.894, 0.6364, 0.0432], ["Al", 0.9324, 0.2707, 0.9892], ["Ga", 0.2662, 0.0118, 0.0062], ["Al", 0.0387, 0.7317, 0.9948], ["Ga", 0.2392, 0.5066, 0.0038], ["Al", 0.5376, 0.2393, 0.0044], ["Ga", 0.7327, 0.0174, 0.0049], ["Al", 0.5419, 0.7087, 0.9957], ["Ga", 0.7689, 0.4997, 0.0073], ["B", 0.5566, 0.5772, 0.508], ["O", 0.2201, 0.9312, 0.6934], ["Ti", 0.5239, 0.2793, 0.6315], ["O", 0.5415, 0.5734, 0.4675], ["O", 0.9269, 0.7487, 0.7741], ["B", 0.1036, 0.3688, 0.8812], ["O", 0.1073, 0.6539, 0.8305], ["O", 0.7164, 0.8321, 0.5429], ["B", 0.2101, 0.1057, 0.9303], ["Ti", 0.4172, 0.6933, 0.6603], ["O", 0.1047, 0.0832, 0.5585], ["Ti", 0.421, 0.4528, 0.8311], ["O", 0.4974, 0.1361, 0.6103], ["B", 0.1965, 0.0805, 0.7846], ["Ti", 0.0892, 0.9984, 0.7164], ["O", 0.481, 0.7436, 0.7081], ["O", 0.0526, 0.0853, 0.4676], ["O", 0.2693, 0.5049, 0.5981], ["B", 0.394, 0.7886, 0.9313], ["O", 0.661, 0.0698, 0.556], ["O", 0.9967, 0.0592, 0.6759], ["O", 0.0208, 0.2852, 0.8664], ["O", 0.898, 0.2186, 0.6467], ["O", 0.0328, 0.928, 0.7648], ["O", 0.9401, 0.429, 0.4714], ["B", 0.0243, 0.3211, 0.557], ["Ti", 0.1354, 0.5753, 0.6952], ["O", 0.1524, 0.6385, 0.7463], ["O", 0.8417, 0.2459, 0.4809], ["Ti", 0.4883, 0.1023, 0.5563], ["O", 0.664, 0.6164, 0.9777], ["O", 0.2671, 0.2386, 0.4826], ["O", 0.6588, 0.9337, 0.623], ["O", 0.7581, 0.375, 0.7148], ["Ti", 0.1235, 0.6936, 0.5165], ["O", 0.4978, 0.921, 0.8381], ["O", 0.7556, 0.3678, 0.8512], ["O", 0.381, 0.8213, 0.6295], ["B", 0.6538, 0.3139, 0.7152], ["O", 0.4253, 0.5388, 0.643], ["B", 0.9316, 0.1032, 0.6443], ["O", 0.4466, 0.9505, 0.5447], ["O", 0.5344, 0.0046, 0.9026], ["O", 0.2729, 0.7495, 0.4894], ["O", 0.5648, 0.6884, 0.5266], ["O", 0.3031, 0.0277, 0.7905], ["O", 0.6019, 0.296, 0.753], ["B", 0.4853, 0.2953, 0.7629], ["Ti", 0.0269, 0.1145, 0.8597], ["Ti", 0.7001, 0.8051, 0.6535], ["O", 0.4779, 0.2601, 0.9558], ["Ti", 0.7549, 0.9707, 0.5812], ["O", 0.1699, 0.0824, 0.9684], ["B", 0.4766, 0.9224, 0.8789], ["O", 0.0341, 0.6094, 0.6535], ["Ti", 0.8238, 0.4878, 0.6829], ["O", 0.934, 0.3768, 0.7804], ["B", 0.0169, 0.4067, 0.752], ["B", 0.5504, 0.8358, 0.7215], ["O", 0.1171, 0.6219, 0.4582], ["O", 0.2744, 0.5438, 0.8429], ["Ti", 0.9447, 0.6957, 0.8263], ["O", 0.3967, 0.9714, 0.9732], ["O", 0.6555, 0.5534, 0.5875], ["O", 0.5096, 0.9083, 0.7514], ["O", 0.6585, 0.8567, 0.7043], ["Ti", 0.8761, 0.8522, 0.9176], ["O", 0.9911, 0.4736, 0.7176], ["O", 0.1618, 0.113, 0.7456], ["O", 0.9593, 0.7052, 0.511], ["O", 0.3255, 0.147, 0.9233], ["O", 0.9048, 0.0346, 0.6106], ["B", 0.2058, 0.6722, 0.9385], ["O", 0.4087, 0.3528, 0.4564], ["O", 0.9248, 0.1764, 0.9473], ["Ti", 0.9451, 0.7391, 0.6603], ["O", 0.0249, 0.2873, 0.5159], ["B", 0.1627, 0.5754, 0.8641], ["O", 0.8239, 0.5943, 0.8317], ["O", 0.596, 0.6897, 0.6369], ["O", 0.5577, 0.5333, 0.8299], ["O", 0.883, 0.8861, 0.4534], ["O", 0.3924, 0.8477, 0.8946], ["O", 0.4965, 0.7537, 0.9482], ["O", 0.603, 0.2724, 0.68], ["Ti", 0.4059, 0.9065, 0.7931], ["O", 0.6741, 0.5032, 0.6583], ["O", 0.9207, 0.0186, 0.8978], ["O", 0.4584, 0.9093, 0.4611], ["O", 0.2368, 0.4531, 0.6905], ["O", 0.6349, 0.1095, 0.4514], ["O", 0.141, 0.0915, 0.897], ["O", 0.3256, 0.7682, 0.7934], ["Ti", 0.045, 0.9298, 0.5836], ["Ti", 0.3612, 0.8905, 0.5025], ["Ti", 0.7019, 0.516, 0.8548], ["O", 0.132, 0.3714, 0.76], ["Ti", 0.2797, 0.3933, 0.7397], ["O", 0.4247, 0.3917, 0.8823], ["O", 0.3445, 0.5101, 0.7722], ["O", 0.0701, 0.829, 0.6272], ["B", 0.9299, 0.3204, 0.4884], ["O", 0.8184, 0.9889, 0.9559], ["O", 0.1235, 0.8292, 0.5479], ["Ti", 0.2429, 0.6356, 0.7923], ["O", 0.9173, 0.8007, 0.8659], ["O", 0.1831, 0.6415, 0.9003], ["Ti", 0.3476, 0.3323, 0.9258], ["O", 0.6089, 0.1105, 0.9853], ["O", 0.8179, 0.6618, 0.6829], ["O", 0.4503, 0.3166, 0.8026], ["O", 0.7244, 0.742, 0.4812], ["O", 0.4644, 0.2186, 0.5131], ["B", 0.3529, 0.4592, 0.6243], ["O", 0.205, 0.9895, 0.6084], ["O", 0.9109, 0.9331, 0.5453], ["O", 0.841, 0.8081, 0.6235], ["O", 0.7518, 0.7544, 0.9303], ["O", 0.1216, 0.0988, 0.8166], ["O", 0.6898, 0.5646, 0.908], ["Ti", 0.2305, 0.851, 0.6469], ["O", 0.2893, 0.7523, 0.9494], ["B", 0.6067, 0.4575, 0.5689], ["O", 0.9852, 0.7992, 0.9509], ["O", 0.9282, 0.2974, 0.5798], ["O", 0.398, 0.2854, 0.7336], ["O", 0.2488, 0.6948, 0.6709], ["B", 0.3881, 0.2695, 0.4884], ["O", 0.0809, 0.4792, 0.8679], ["Ti", 0.8895, 0.3071, 0.8282], ["O", 0.3764, 0.3424, 0.6277], ["B", 0.1783, 0.4767, 0.5734], ["B", 0.9806, 0.8293, 0.75], ["B", 0.6587, 0.7553, 0.5174], ["O", 0.1931, 0.334, 0.9046], ["O", 0.8865, 0.1545, 0.8272], ["O", 0.1239, 0.3696, 0.5742], ["B", 0.6418, 0.5765, 0.6285], ["O", 0.143, 0.5627, 0.5458], ["O", 0.8852, 0.4223, 0.6363], ["Ti", 0.8628, 0.8261, 0.5078], ["Ti", 0.159, 0.123, 0.5047], ["B", 0.2176, 0.0736, 0.5788], ["O", 0.8561, 0.3962, 0.9787], ["O", 0.251, 0.9993, 0.4923], ["B", 0.7009, 0.6479, 0.9371], ["O", 0.99, 0.8228, 0.7073], ["O", 0.3258, 0.4479, 0.9617], ["O", 0.5955, 0.3519, 0.5878], ["O", 0.1414, 0.6267, 0.9734], ["Ti", 0.4717, 0.0818, 0.9457], ["B", 0.8896, 0.0701, 0.9349], ["O", 0.3047, 0.1319, 0.5614], ["O", 0.5644, 0.4739, 0.5296], ["B", 0.9041, 0.3137, 0.6213]]}, "structure_after_r2scan": {"lattice_angstrom": [[11.347, 0.0, 0.0], [0.0, 11.347, 0.0], [0.0, 0.0, 32.576]], "sites_fractional": [["Al", 0.9804, 0.9909, 0.434], ["Ga", 0.2678, 0.2712, 0.4245], ["Al", 0.0101, 0.5195, 0.4398], ["Ga", 0.231, 0.7151, 0.4348], ["Al", 0.5278, 0.0167, 0.4343], ["Ga", 0.7392, 0.2153, 0.4386], ["Al", 0.4897, 0.4646, 0.435], ["Ga", 0.7634, 0.7745, 0.4263], ["As", 0.1186, 0.3843, 0.3919], ["As", 0.3794, 0.1213, 0.3907], ["As", 0.1275, 0.8714, 0.3955], ["As", 0.3747, 0.6103, 0.3931], ["As", 0.6355, 0.3656, 0.394], ["As", 0.8739, 0.1215, 0.3892], ["As", 0.6219, 0.8788, 0.3871], ["As", 0.8782, 0.6252, 0.3924], ["Al", 0.999, 0.2489, 0.3483], ["Ga", 0.2485, 0.9973, 0.3489], ["Al", 0.0024, 0.752, 0.3488], ["Ga", 0.2487, 0.4998, 0.3466], ["Al", 0.5042, 0.2515, 0.3485], ["Ga", 0.7514, 0.001, 0.3457], ["Al", 0.4953, 0.7441, 0.3486], ["Ga", 0.749, 0.4984, 0.3493], ["As", 0.1246, 0.125, 0.3048], ["As", 0.3754, 0.375, 0.3048], ["As", 0.1246, 0.625, 0.3048], ["As", 0.3754, 0.875, 0.3048], ["As", 0.6246, 0.125, 0.3048], ["As", 0.8754, 0.375, 0.3048], ["As", 0.6246, 0.625, 0.3048], ["As", 0.8754, 0.875, 0.3048], ["Al", 0.0, 0.0, 0.2613], ["Ga", 0.25, 0.25, 0.2613], ["Al", 0.0, 0.5, 0.2613], ["Ga", 0.25, 0.75, 0.2613], ["Al", 0.5, 0.0, 0.2613], ["Ga", 0.75, 0.25, 0.2613], ["Al", 0.5, 0.5, 0.2613], ["Ga", 0.75, 0.75, 0.2613], ["As", 0.1246, 0.375, 0.2177], ["As", 0.3754, 0.125, 0.2177], ["As", 0.1246, 0.875, 0.2177], ["As", 0.3754, 0.625, 0.2177], ["As", 0.6246, 0.375, 0.2177], ["As", 0.8754, 0.125, 0.2177], ["As", 0.6246, 0.875, 0.2177], ["As", 0.8754, 0.625, 0.2177], ["Al", 0.0, 0.25, 0.1742], ["Ga", 0.25, 0.0, 0.1742], ["Al", 0.0, 0.75, 0.1742], ["Ga", 0.25, 0.5, 0.1742], ["Al", 0.5, 0.25, 0.1742], ["Ga", 0.75, 0.0, 0.1742], ["Al", 0.5, 0.75, 0.1742], ["Ga", 0.75, 0.5, 0.1742], ["As", 0.1246, 0.125, 0.1306], ["As", 0.3754, 0.375, 0.1306], ["As", 0.1246, 0.625, 0.1306], ["As", 0.3754, 0.875, 0.1306], ["As", 0.6246, 0.125, 0.1306], ["As", 0.8754, 0.375, 0.1306], ["As", 0.6246, 0.625, 0.1306], ["As", 0.8754, 0.875, 0.1306], ["Al", 0.9991, 0.0009, 0.0857], ["Ga", 0.2396, 0.2597, 0.0868], ["Al", 0.0017, 0.4977, 0.0858], ["Ga", 0.2524, 0.7515, 0.0871], ["Al", 0.4972, 0.0001, 0.0868], ["Ga", 0.7489, 0.2514, 0.0892], ["Al", 0.4946, 0.5028, 0.0881], ["Ga", 0.7509, 0.7532, 0.087], ["As", 0.1038, 0.3636, 0.0378], ["As", 0.3785, 0.1431, 0.0486], ["As", 0.1287, 0.8748, 0.0426], ["As", 0.3781, 0.6263, 0.0426], ["As", 0.6256, 0.3812, 0.0468], ["As", 0.8676, 0.1304, 0.0442], ["As", 0.6171, 0.8648, 0.0424], ["As", 0.8871, 0.6373, 0.0442], ["Al", 0.9257, 0.2705, 0.9894], ["Ga", 0.2553, 0.0153, 0.0074], ["Al", 0.0293, 0.7327, 0.9968], ["Ga", 0.2322, 0.5081, 0.0059], ["Al", 0.5279, 0.2412, 0.0036], ["Ga", 0.72, 0.0186, 0.006], ["Al", 0.5334, 0.7104, 0.9969], ["Ga", 0.7634, 0.4996, 0.0084], ["B", 0.5468, 0.5724, 0.51], ["O", 0.1854, 0.942, 0.6979], ["Ti", 0.4957, 0.2758, 0.6357], ["O", 0.5369, 0.5669, 0.4694], ["O", 0.8962, 0.7556, 0.7753], ["B", 0.0919, 0.3668, 0.8814], ["O", 0.0843, 0.6598, 0.8327], ["O", 0.702, 0.8355, 0.5419], ["B", 0.1923, 0.1119, 0.9329], ["Ti", 0.388, 0.7014, 0.6669], ["O", 0.0866, 0.0821, 0.5596], ["Ti", 0.3974, 0.4683, 0.8315], ["O", 0.4701, 0.1339, 0.6136], ["B", 0.1677, 0.094, 0.7844], ["Ti", 0.0509, 0.0125, 0.7176], ["O", 0.4553, 0.7493, 0.7146], ["O", 0.0436, 0.0873, 0.4695], ["O", 0.2475, 0.5106, 0.604], ["B", 0.3882, 0.7769, 0.9293], ["O", 0.6407, 0.0709, 0.559], ["O", 0.9618, 0.0715, 0.6765], ["O", 0.004, 0.2848, 0.8687], ["O", 0.8616, 0.2268, 0.6456], ["O", 0.9861, 0.9423, 0.7642], ["O", 0.9353, 0.4291, 0.4719], ["B", 0.0071, 0.3281, 0.5595], ["Ti", 0.1054, 0.5852, 0.6992], ["O", 0.1193, 0.654, 0.7498], ["O", 0.8332, 0.248, 0.4829], ["Ti", 0.4713, 0.103, 0.559], ["O", 0.6551, 0.6164, 0.9798], ["O", 0.2579, 0.2387, 0.4833], ["O", 0.6355, 0.9338, 0.6241], ["O", 0.7356, 0.3751, 0.7176], ["Ti", 0.1149, 0.6916, 0.5173], ["O", 0.4639, 0.9396, 0.8367], ["O", 0.7361, 0.3684, 0.8543], ["O", 0.3592, 0.8318, 0.637], ["B", 0.63, 0.3158, 0.7173], ["O", 0.3992, 0.5449, 0.6505], ["B", 0.8982, 0.1119, 0.6438], ["O", 0.4274, 0.9518, 0.5484], ["O", 0.5148, 0.0055, 0.9023], ["O", 0.264, 0.7504, 0.4918], ["O", 0.559, 0.6837, 0.528], ["O", 0.2824, 0.0582, 0.7861], ["O", 0.5706, 0.3064, 0.7545], ["B", 0.4518, 0.3078, 0.7601], ["Ti", 0.0078, 0.1144, 0.8623], ["Ti", 0.6758, 0.8067, 0.655], ["O", 0.4656, 0.2631, 0.9554], ["Ti", 0.7358, 0.9689, 0.5828], ["O", 0.1537, 0.0872, 0.9711], ["B", 0.4562, 0.926, 0.878], ["O", 0.0108, 0.614, 0.6551], ["Ti", 0.7943, 0.4921, 0.6853], ["O", 0.9121, 0.3774, 0.7826], ["B", 0.9943, 0.4138, 0.7549], ["B", 0.5269, 0.8442, 0.7238], ["O", 0.1116, 0.6214, 0.4598], ["O", 0.2641, 0.5715, 0.8449], ["Ti", 0.9227, 0.7016, 0.8271], ["O", 0.3793, 0.971, 0.9723], ["O", 0.6083, 0.5527, 0.594], ["O", 0.4871, 0.9273, 0.7504], ["O", 0.6361, 0.8563, 0.7062], ["Ti", 0.8634, 0.8505, 0.9201], ["O", 0.9661, 0.4809, 0.7207], ["O", 0.1193, 0.1281, 0.7475], ["O", 0.9509, 0.7056, 0.5118], ["O", 0.3077, 0.1523, 0.9258], ["O", 0.8757, 0.0397, 0.6112], ["B", 0.1901, 0.6619, 0.9389], ["O", 0.4034, 0.3494, 0.4572], ["O", 0.9068, 0.1767, 0.9476], ["Ti", 0.9205, 0.7437, 0.6599], ["O", 0.0141, 0.2921, 0.519], ["B", 0.1451, 0.5784, 0.864], ["O", 0.8087, 0.5931, 0.8345], ["O", 0.566, 0.6928, 0.6433], ["O", 0.5402, 0.537, 0.8305], ["O", 0.8777, 0.8862, 0.4547], ["O", 0.3857, 0.8379, 0.893], ["O", 0.4901, 0.7532, 0.9488], ["O", 0.5847, 0.2682, 0.6823], ["Ti", 0.378, 0.9316, 0.7906], ["O", 0.6411, 0.505, 0.6645], ["O", 0.9041, 0.0171, 0.8988], ["O", 0.4529, 0.9132, 0.4641], ["O", 0.2105, 0.4672, 0.6952], ["O", 0.6289, 0.1106, 0.4533], ["O", 0.1229, 0.0964, 0.8996], ["O", 0.2906, 0.7977, 0.7925], ["Ti", 0.0309, 0.9289, 0.5829], ["Ti", 0.3515, 0.8922, 0.5039], ["Ti", 0.6832, 0.5165, 0.8564], ["O", 0.1112, 0.3851, 0.7635], ["Ti", 0.2597, 0.4087, 0.7441], ["O", 0.3989, 0.3948, 0.8803], ["O", 0.321, 0.5369, 0.7725], ["O", 0.0488, 0.8357, 0.6295], ["B", 0.9216, 0.3224, 0.4898], ["O", 0.8038, 0.9872, 0.9569], ["O", 0.1126, 0.8281, 0.5501], ["Ti", 0.2189, 0.6575, 0.7931], ["O", 0.9012, 0.8045, 0.867], ["O", 0.1424, 0.6255, 0.9041], ["Ti", 0.3323, 0.3351, 0.9265], ["O", 0.5955, 0.1098, 0.985], ["O", 0.7919, 0.6651, 0.6823], ["O", 0.4019, 0.3357, 0.7977], ["O", 0.7172, 0.7384, 0.4816], ["O", 0.452, 0.2163, 0.5151], ["B", 0.329, 0.465, 0.631], ["O", 0.1874, 0.9957, 0.6113], ["O", 0.8969, 0.9294, 0.5473], ["O", 0.8159, 0.8095, 0.623], ["O", 0.741, 0.7517, 0.9316], ["O", 0.0996, 0.0914, 0.8187], ["O", 0.6711, 0.5642, 0.9095], ["Ti", 0.2055, 0.8631, 0.6515], ["O", 0.2851, 0.7314, 0.945], ["B", 0.5742, 0.4546, 0.5732], ["O", 0.9751, 0.8006, 0.9529], ["O", 0.9062, 0.3115, 0.5807], ["O", 0.371, 0.2985, 0.7288], ["O", 0.2208, 0.7063, 0.6759], ["B", 0.3791, 0.268, 0.4892], ["O", 0.0806, 0.4694, 0.8609], ["Ti", 0.8716, 0.31, 0.8312], ["O", 0.3524, 0.3478, 0.6344], ["B", 0.1617, 0.4797, 0.5772], ["B", 0.9427, 0.8382, 0.7501], ["B", 0.6492, 0.7536, 0.5171], ["O", 0.1715, 0.3364, 0.9095], ["O", 0.8662, 0.1583, 0.8306], ["O", 0.1046, 0.3744, 0.5789], ["B", 0.6022, 0.5765, 0.6349], ["O", 0.1332, 0.5627, 0.5478], ["O", 0.8533, 0.4313, 0.6378], ["Ti", 0.8527, 0.8252, 0.5079], ["Ti", 0.1499, 0.1251, 0.5066], ["B", 0.1985, 0.0769, 0.5807], ["O", 0.8525, 0.3985, 0.9796], ["O", 0.2405, 0.0001, 0.4941], ["B", 0.6876, 0.6465, 0.9388], ["O", 0.9559, 0.8272, 0.7078], ["O", 0.3151, 0.4502, 0.9623], ["O", 0.5659, 0.3477, 0.5916], ["O", 0.1335, 0.6284, 0.977], ["Ti", 0.4561, 0.0823, 0.9462], ["B", 0.8729, 0.0698, 0.9358], ["O", 0.2835, 0.1365, 0.5624], ["O", 0.5447, 0.4701, 0.5326], ["B", 0.8738, 0.3236, 0.6214]]}, "definitions": "The barrier for holes is the channel's valence edge less the insulator's, and that for electrons is the insulator's conduction edge less the channel's. By our own rule, the glass's valence edge passes over one filled level for every 20 anions, which in oxides usually puts it 0.2 to 0.7 eV under the highest, and with nitrogen can put it further. Its conduction edge passes over up to as many empty levels that are spread over fewer than ten atoms.", "run_times": ["r²SCAN and HSE06 on the channel's crystal in our DFT code (8 atoms): 41 s on 16 vCPUs (AMD EPYC).", "melt, quench and vibrations of the glass with PET-MAD, 6 runs (110 atoms): 1,914 to 2,860 s each on 4 vCPUs (AMD EPYC).", "r²SCAN relaxation of the glass in our DFT code, 6 runs (110 atoms): 242 to 987 s each on 16 vCPUs (AMD EPYC, Intel Xeon).", "levels of the glass in our DFT code, once with HSE06 and twice with dielectric-dependent PBE0, 6 runs (110 atoms): 272 to 730 s each on 16 vCPUs (AMD EPYC, Intel Xeon).", "melt and quench of the insulator on the channel with PET-MAD, 10 runs (243 atoms): 1,064 to 1,293 s each on 16 vCPUs (AMD EPYC).", "r²SCAN relaxation of the stack in our DFT code, 10 runs (243 atoms): 284 to 983 s each on 16 vCPUs (Intel Xeon)."]}